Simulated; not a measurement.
{"formula": "Ti3Pd2Pt3", "space_group": "Immm", "property": "orbital make-up of the electronic states", "method": {"name": "r²SCAN, with Löwdin's projections of the states", "program": "our DFT code", "known_error": "In our tests on 61 crystals, our DFT code and VASP agreed within 0.05 eV on a centre and 1 point on a share nine times in ten, but another choice of orbitals often changes a share by 10 to 60% of itself, and typically moves a centre by 0.1 eV, or by 0.3 for an early metal's d and 0.7 for a metal's p."}, "notes": ["Our DFT code projects the states on free atoms' orbitals, made orthogonal by Löwdin's method, and our own script averages over energy, so counts and shares are approximate.", "A shell's centre is the mean energy of the middle 80% of its filled states, over all its element's atoms, and its marks are the means around their 10% and 90% points. Its count includes its share of the bonds, so a formally empty shell has one too.", "Energies are from the Fermi level, and states are counted down to −12 eV, or −17 for Ti 3d. A shell may have gaps between its marks, so its centre is a mean and needn't be a level. Weight in a distant band can pull a mark far out, and the centre too.", "Densities of states are of both spins, and are converged to about 5%, except beside narrow peaks and in dips. Those at the Fermi level are averaged over about 0.1 eV, so beside a steep edge they take in its tail.", "The rest of the states lies in shells that aren't named, such as most elements' outer s, or in no orbital, as between the atoms. Most metals' empty p shells aren't projected on, so their neighbours' counts and shares take in part of that weight.", "These states are calculated without spin–orbit coupling, which would split Pt 5d."], "values": {"filled_shells": {"Ti 3d": {"electrons_per_atom": 2.8, "centre_eV": -2.69, "lower_mark_eV": -5.6, "upper_mark_eV": -0.4}, "Pd 4d": {"electrons_per_atom": 9.2, "centre_eV": -3.49, "lower_mark_eV": -5.3, "upper_mark_eV": -1.7}, "Pt 5d": {"electrons_per_atom": 8.9, "centre_eV": -4.11, "lower_mark_eV": -5.8, "upper_mark_eV": -2.0}}, "states_at_the_fermi_level_per_eV_per_atom": 0.73, "mean_states_per_eV_per_atom_in_ranges_from_the_fermi_level": {"−1.5 to 0 eV": 0.62, "−0.3 to 0 eV": 0.52, "0 to 0.3 eV": 1.0, "0 to 1.5 eV": 1.13}, "shares_at_the_fermi_level_percent": {"Ti 3d": 64, "Pt 5d": 15, "Pd 4d": 7, "the rest": 14}, "states_at_the_fermi_level_per_eV_per_atom_of_its_element": {"Ti 3d": 1.26, "Pd 4d": 0.2, "Pt 5d": 0.29}}, "structure": {"cell": {"a": 3.548, "b": 4.094, "c": 16.918}, "sites": [["Ti", "2a", 0, 0, 0], ["Ti", "4j", 0.5, 0, 0.3612], ["Pd", "4i", 0, 0, 0.2476], ["Pt", "2c", 0.5, 0.5, 0], ["Pt", "4j", 0.5, 0, 0.1144]], "relaxed_in": "r²SCAN", "starting_structure": "a calculated one from the Alexandria database"}, "ground_state": {"method": "r²SCAN", "program": "our DFT code", "energy_above_hull_meV_per_atom": 30, "magnetic_order": "none"}, "notes_on_the_results": {"notes": ["Within 1.5 eV of the Fermi level the density of states, per eV and atom and averaged over about 0.1 eV, is highest (1.54) at +1.15 eV. Within 1.5 eV of the Fermi level it is lowest (0.49) at −0.25 eV."]}, "run_times": {"this_property": ["Our DFT code, r²SCAN single point with density of states (8 atoms, 10×10×10 k-mesh, 19×19×19 k-mesh for the density of states): 44 s on 16 vCPUs (AMD EPYC)."]}}